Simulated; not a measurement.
{"formula": "SrHf(BO3)2", "space_group": "R-3", "property": "Seebeck coefficient against doping and temperature", "of": {"carriers": "holes"}, "method": {"name": "Boltzmann equation at a constant relaxation time, on HSE06's bands with spin–orbit coupling, as our own script fitted them to its levels and r²SCAN's", "program": "The DFT code and BoltzTraP2 26.3.1", "known_error": "In our only tests with gaps over 1 eV in r²SCAN, on three oxides and TiCoSb, whose gaps reach 2.2 eV, it fell short of all 14 measured coefficients, typically by a third."}, "notes": ["BoltzTraP2 interpolated the bands from 159 k-points that symmetry leaves distinct, and misses further points near the edges by about 1 meV.", "Each mass is that of one parabolic band with as many holes and the same conductivity or Seebeck coefficient.", "The values without an axis are for grains of all orientations side by side.", "While one sign of carrier conducts, the coefficient depends on how the relaxation time changes with energy, and not on its length. The second set of values has scattering in proportion to the density of states, which in doped crystals missed measurements by more, nearly always falling short, and sometimes had the wrong sign.", "Doping only moves the Fermi level in the static crystal's bands, which is crude at 10²¹ per cm³. Phonon drag and polarons are left out, and whether the crystal can be so doped or so heated isn't calculated.", "The remaining notes are on the crystal's structure and ground state.", "The gap in r²SCAN is typically 20 to 30% too narrow, by our tests."], "caution": "Some of these results are doubtful; see the notes after them.", "values": {"net_doping_per_cm3": [1e+18, 1e+19, 1e+20, 1e+21], "seebeck_coefficient_microvolt_per_K": {"300 K": [685, 487, 292, 125], "600 K": [778, 579, 382, 190], "900 K": [821, 622, 424, 228]}, "seebeck_coefficient_with_scattering_by_density_of_states_microvolt_per_K": {"300 K": [614, 416, 223, 55], "600 K": [710, 511, 314, 123], "900 K": [764, 566, 368, 173]}, "seebeck_coefficient_by_axis_microvolt_per_K": {"a": {"300 K": [687, 489, 295, 128], "600 K": [780, 581, 384, 192], "900 K": [822, 624, 426, 229]}, "c": {"300 K": [674, 476, 281, 111], "600 K": [766, 568, 371, 180], "900 K": [813, 615, 417, 221]}}, "conductivity_over_relaxation_time_1e18_per_ohm_m_s": {"300 K": [0.013, 0.13, 1.3, 11], "600 K": [0.0082, 0.082, 0.8, 7.1], "900 K": [0.0053, 0.053, 0.53, 4.8]}, "conductivity_over_relaxation_time_by_axis_1e18_per_ohm_m_s": {"a": {"300 K": [0.016, 0.16, 1.6, 14], "600 K": [0.01, 0.1, 1.0, 9.0], "900 K": [0.0068, 0.068, 0.67, 6.2]}, "c": {"300 K": [0.0069, 0.069, 0.67, 5.3], "600 K": [0.0039, 0.039, 0.38, 3.3], "900 K": [0.0024, 0.024, 0.24, 2.2]}}, "fermi_level_below_the_valence_band_top_eV": {"300 K": [-0.14, -0.08, -0.02, 0.06], "600 K": [-0.36, -0.24, -0.12, 0.01], "900 K": [-0.6, -0.42, -0.24, -0.05]}, "conductivity_mass_in_electron_masses": {"300 K": [2.2, 2.2, 2.2, 2.6], "600 K": [3.5, 3.5, 3.5, 4.0], "900 K": [5.3, 5.3, 5.3, 5.8]}, "seebeck_mass_in_electron_masses": {"300 K": [4.4, 4.4, 4.5, 4.7], "600 K": [4.5, 4.5, 4.5, 4.4], "900 K": [4.2, 4.2, 4.2, 4.1]}, "highest_power_factor_over_relaxation_time_1e10_W_per_m_K2_s": {"300 K": 17, "600 K": 26, "900 K": 25}, "doping_at_that_power_factor_per_cm3": {"300 K": 7e+20, "600 K": 1e+21, "900 K": 1e+21}, "seebeck_coefficient_at_that_power_factor_microvolt_per_K": {"300 K": 149, "600 K": 190, "900 K": 228}, "gap_of_these_bands_eV": 7.07}, "structure": {"cell": {"a": 5.033, "c": 16.597}, "sites": [["Sr", "3a", 0, 0, 0], ["Hf", "3b", 0, 0, 0.5], ["B", "6c", 0, 0, 0.2395], ["O", "18f", 0.0361, 0.4272, 0.9075]], "relaxed_in": "r²SCAN", "starting_structure": "a calculated one, made by putting other elements into a structure from the Materials Project or the Crystallography Open Database and relaxing it with the learned potential PET-OMat"}, "ground_state": {"method": "r²SCAN", "program": "dft", "energy_above_hull_meV_per_atom": 0, "magnetic_order": "none"}, "notes_on_the_results": {"notes": ["The bands are r²SCAN's, corrected by a fit to HSE06's own levels at 44 k-points. Near the edges the fit misses a point that is left out of it by about 4 meV, on average.", "The bands have a gap of 7.07 eV, against a gap of 5.84 eV in r²SCAN with spin–orbit coupling.", "Within 0.3 eV of their top, the valence bands have maxima at the zone-boundary point k = (0, 0.5, 1) (3 valleys), at Γ (one valley, 0.10 eV lower) and at a point near k = (0.45, −0.23, 1.18) (6 valleys, 0.27 eV lower). Here k is in the reciprocal axes of the conventional cell. Valleys with a barrier of under 15 meV between them count as one.", "The highest power factor is sought among the dopings of 10¹⁷ to 10²¹ per cm³ that give the coefficient the carriers' own sign, and leave the Fermi level within 0.5 eV of the gap. At 600 and 900 K it is still rising at one of those limits."]}, "run_times": {"this_property": ["r²SCAN+SOC single point with band energies, 3 runs (10 atoms, 81 k-points): from 8 s (bands at 10 k-points) to 20 s (bands at 142 k-points) on 16 vCPUs (Intel Xeon), summing to 40 s.", "r²SCAN+SOC single point with band energies, 2 runs (10 atoms, 81 k-points, bands at 3 k-points): 15 to 16 s each on 4 vCPUs (Intel Xeon).", "Gaussian-process model of a hybrid's correction to the bands, 3 runs: 1 to 2 s each on 4 vCPUs (AMD EPYC), summing to 5 s.", "HSE06+SOC single point with band energies, 2 runs (10 atoms, 50 k-points, light settings): 1.8 min (bands at 15 k-points) and 2.0 min (bands at 19 k-points) on 16 vCPUs (Intel Xeon).", "BoltzTraP2, band interpolation and Boltzmann transport (10 atoms, 12 bands, 159 irreducible k-points): 11 s on 4 vCPUs (AMD EPYC).", "BoltzTraP2, band interpolation and search for valleys (10 atoms, 12 bands, 159 irreducible k-points): 3 s on 4 vCPUs (AMD EPYC).", "Together these used 75 vCPU-minutes."]}}